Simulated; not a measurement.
{"formula": "LaRhPdSbAs", "space_group": "P4/nmm", "property": "band gap", "method": {"name": "HSE06, without phonons or spin–orbit coupling, but for the values that name the coupling", "program": "dft", "known_error": "In our tests HSE06 closed several narrow gaps, of up to 0.3 eV, and an optical one of 0.75 eV. A zero can also be false where the real crystal has a lower symmetry."}, "values": {"band_gap_eV": 0.0, "band_gap_with_spin_orbit_eV": 0.0}, "structure": {"origin_choice": 2, "cell": {"a": 4.492, "c": 10.263}, "sites": [["La", "2c", 0.25, 0.25, 0.2305], ["Rh", "2c", 0.25, 0.25, 0.631], ["Pd", "2a", 0.75, 0.25, 0], ["Sb", "2b", 0.75, 0.25, 0.5], ["As", "2c", 0.25, 0.25, 0.8675]], "relaxed_in": "r²SCAN", "starting_structure": "a calculated one from the Open Quantum Materials Database"}, "ground_state": {"method": "r²SCAN", "program": "dft", "energy_above_hull_meV_per_atom": 60, "band_gap_eV": 0.0, "band_gap_with_spin_orbit_eV": 0.0, "magnetic_order": "none"}, "notes_on_the_results": {"notes": ["When HSE06 is made self-consistent with spin–orbit coupling, there is still no gap."]}, "run_times": {"this_property": ["HSE06 single point with band energies (10 atoms, 72 k-points, bands at 6 k-points): 56 s on 16 vCPUs (Intel Xeon).", "r²SCAN+SOC single point with band energies (10 atoms, 128 k-points, with a search for the band edges over many further k-points): 67 s on 16 vCPUs (Intel Xeon).", "HSE06+SOC single point with band energies (10 atoms, 72 k-points, bands at 3 k-points): 5.2 min on 32 vCPUs (Intel Xeon).", "Together these used 3.3 vCPU-hours."]}}